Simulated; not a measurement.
{"formula": "K4W2OCl10", "space_group": "I4/mmm", "property": "a calculation that gave no result", "of": {"calculation": "the dielectric response"}, "method": {"name": "the dielectric response, for the crystal as relaxed in r²SCAN+U+rVV10 (U = 3 eV on W)", "program": "dft"}, "notes": ["Perturbation theory here doesn't take r²SCAN+U+rVV10 with spin. So this calculation moves atoms for the vibrations and the Born charges, and takes the electronic permittivity from HSE06, or failing that from PBEsol. It also repeats the whole in PBEsol, for comparison.", "The remaining notes are on the crystal's structure and ground state.", "The magnetic orders were compared without spin–orbit coupling, which is strong on W, and can change which is lowest.", "r²SCAN+U+rVV10 can choose the wrong magnetic order, or give one to a crystal that really has none."], "caution": "The crystal's structure or ground state is in some doubt; see the notes after the results.", "structure": {"cell": {"a": 7.071, "c": 17.477}, "sites": [["K", "4c", 0, 0.5, 0], ["K", "4d", 0, 0.5, 0.25], ["W", "4e", 0, 0, 0.1072], ["O", "2a", 0, 0, 0], ["Cl", "4e", 0, 0, 0.2453], ["Cl", "16m", 0.2429, 0.2429, 0.1127]], "relaxed_in": "r²SCAN+U+rVV10 (U = 3 eV on W)", "starting_structure": "a measured one from the Crystallography Open Database"}, "ground_state": {"method": "r²SCAN+U+rVV10", "program": "dft", "energy_above_hull_meV_per_atom": 0, "magnetic_order": "antiferromagnetic"}, "notes_on_the_results": {"notes": ["With an atom moved, the magnetic atoms' orbitals changed their filling, so the response couldn't be followed.", "The remaining notes are on the crystal's structure and ground state.", "The ground state's band edges weren't searched for again with spin–orbit coupling, so its gap with that may be too wide.", "The gap in r²SCAN+U+rVV10 may be too narrow, but a U on Mo or W can also open a gap in a crystal that is really a metal."]}, "run_times": {"this_calculation": ["r²SCAN+U+rVV10 single point with Berry-phase polarisation, 3 runs (34 atoms, 4×4×4 k-mesh, spin-polarised): 15 s to 4.2 min each on 16 vCPUs, summing to 6.1 min."]}}